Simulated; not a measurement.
{"formula": "CuZn11Ga17", "space_group": "Cm", "property": "plasma frequency and Fermi velocity", "method": {"name": "r²SCAN", "program": "The DFT code and BoltzTraP2 26.3.1", "known_error": "In our tests on 28 metals, its plasma frequencies missed the measured ones by 13% in the median and were mostly too high, most of all in the magnets Fe and FeSn, at 1.7 and 2.6 times the measured."}, "notes": ["BoltzTraP2 interpolated the bands from 7216 irreducible k-points. The sums over the Fermi surface are at 300 K, without spin–orbit coupling. The plasma frequency is Drude's, unscreened. All electrons are taken to have one mean free path λ, which isn't calculated. Correlations that make electrons heavier are left out."], "caution": "The crystal's structure or ground state is in some doubt; see the notes after the results.", "structure": {"cell": {"a": 9.877, "b": 14.06, "c": 8.557, "beta": 125.38}, "sites": [["Cu", "2a", -0.0026, 0, -0.0088], ["Zn", "2a", 0.1908, 0, 0.3524], ["Zn", "4b", 0.0068, 0.3992, 0.187], ["Zn", "4b", 0.0682, 0.1202, 0.5584], ["Zn", "4b", 0.1045, 0.3022, 0.9871], ["Zn", "4b", 0.2122, 0.4061, 0.7955], ["Zn", "4b", 0.283, 0.2964, 0.3612], ["Ga", "2a", 0.2135, 0, 0.9276], ["Ga", "2a", 0.3073, 0, 0.705], ["Ga", "2a", 0.5052, 0, 0.4645], ["Ga", "2a", 0.605, 0, -0.0089], ["Ga", "2a", 0.8016, 0, 0.3906], ["Ga", "4b", 0.1006, 0.2982, 0.4938], ["Ga", "4b", 0.2369, 0.1382, 0.1756], ["Ga", "4b", 0.2925, 0.2138, 0.8852], ["Ga", "4b", 0.3806, 0.1606, 0.6061], ["Ga", "4b", 0.4564, 0.3566, 0.774], ["Ga", "4b", 0.402, 0.399, 0.1769]], "relaxed_in": "r²SCAN", "starting_structure": "a calculated one from the Alexandria database"}, "values": {"plasma_frequency_eV": 4.34, "rms_fermi_velocity_1e5_m_per_s": 6.77, "resistivity_times_mean_free_path_1e-16_ohm_m2": 19.5, "lowest_plasma_frequency_eV": 4.15, "highest_plasma_frequency_eV": 4.55, "resistivity_times_mean_free_path_along_best_axis_1e-16_ohm_m2": 18.3, "resistivity_times_mean_free_path_along_worst_axis_1e-16_ohm_m2": 20.6}, "ground_state": {"method": "r²SCAN", "program": "dft", "energy_above_hull_meV_per_atom": 99, "magnetic_order": "none"}, "notes_on_the_results": {"notes": ["The plasma frequency is 4.55 eV at 14° from the normal to the ab plane, 4.32 at 14° from a and 4.15 along b, with a root mean square of 4.34. On their own k-mesh, these sums have 0.26 states per eV and atom at the Fermi level.", "The resistivity times λ is 18.3 × 10⁻¹⁶ Ω m² at 4° from the normal to the ab plane, 19.8 at 4° from a and 20.6 along b, with a harmonic mean of 19.5.", "The remaining notes are on the crystal's structure and ground state.", "The crystal's relaxation moved far from the starting structure."]}, "run_times": {"this_property": ["r²SCAN single point with band energies, 19 runs (29 atoms, 96 k-points): from 45 s (bands at 54 k-points) to 15 min (bands at 1,030 k-points) on 16 vCPUs, summing to 2.5 h.", "BoltzTraP2, band interpolation and Boltzmann transport, 5 runs (29 atoms): from 6 s (8 bands, 54 irreducible k-points) to 34 s (9 bands, 2,373 irreducible k-points) on 4 vCPUs (AMD EPYC), summing to 67 s.", "BoltzTraP2, band interpolation and Boltzmann transport (29 atoms, 9 bands, 7,216 irreducible k-points): 2.3 min on 32 vCPUs (Intel Xeon).", "Together these used 41 vCPU-hours."]}}